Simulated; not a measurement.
{"formula": "C7H7FN2S", "space_group": "P2_1/c", "property": "band gap", "method": {"name": "HSE06, without phonons or spin–orbit coupling, but for the values that name the coupling", "program": "dft", "known_error": "In our tests on crystals of molecules or rare-gas atoms, HSE06's gap was 2 to 4.6 eV narrower than our G₀W₀'s and 3.8 narrower than one measured band gap, though 0.3 above one edge of absorption."}, "notes": ["HSE06's band edges were sought on its k-mesh, at points where the ground state's bands lie at or near their edges, and where its own levels pointed to a narrower gap. So a place that symmetry doesn't fix is usually taken from those bands, and is only rough.", "Coordinates of k are in the reciprocal axes of the conventional cell."], "values": {"band_gap_eV": 4.47, "gap_type": "indirect, but nearly direct", "valence_top_at": "Γ", "conduction_bottom_at": "near k = (0.5, 0.28, 0)", "least_direct_gap_eV": 4.5, "least_direct_gap_at": "near k = (0.5, 0.28, 0)", "band_gap_with_spin_orbit_eV": 4.47}, "structure": {"cell": {"a": 9.007, "b": 9.672, "c": 8.458, "beta": 94.44}, "sites": [["C", "4e", 0.0677, 0.2516, 0.3877], ["C", "4e", 0.1179, 0.1171, 0.399], ["C", "4e", 0.151, 0.1458, 0.9687], ["C", "4e", 0.2492, 0.08, 0.487], ["C", "4e", 0.2842, 0.179, 0.0541], ["C", "4e", 0.322, 0.6319, 0.1337], ["C", "4e", 0.3342, 0.1851, 0.5616], ["H", "4e", 0.036, 0.7254, 0.6807], ["H", "4e", 0.1124, 0.0396, 0.9631], ["H", "4e", 0.2757, 0.6188, 0.8966], ["H", "4e", 0.3145, 0.0388, 0.7753], ["H", "4e", 0.3455, 0.6173, 0.3738], ["H", "4e", 0.3514, 0.0994, 0.1149], ["H", "4e", 0.4399, 0.161, 0.626], ["N", "4e", 0.289, 0.5611, 0.9976], ["N", "4e", 0.3386, 0.563, 0.2698], ["S", "4e", 0.3413, 0.6932, 0.6304], ["F", "4e", 0.0369, 0.0161, 0.3236]], "relaxed_in": "r²SCAN+rVV10", "starting_structure": "a measured one from the Crystallography Open Database"}, "ground_state": {"method": "r²SCAN+rVV10", "program": "dft", "energy_above_hull_meV_per_atom": 231, "band_gap_eV": 3.66, "magnetic_order": "none"}, "notes_on_the_results": {"notes": ["Spin–orbit coupling doesn't change the gap in r²SCAN on this structure, and so is taken not to change HSE06's.", "The remaining notes are on the crystal's structure and ground state.", "Its volume ends 8% smaller than in the measured structure from which it began. The calculation leaves out thermal and zero-point expansion."]}, "run_times": {"this_property": ["HSE06 single point with band energies (72 atoms, 8 k-points, bands at 6 k-points): 44 s on 32 vCPUs (Intel Xeon).", "r²SCAN single point, 2 runs (72 atoms): 9 s (16 k-points) and 19 s (60 k-points) on 16 vCPUs (Intel Xeon).", "r²SCAN single point with band energies, 3 runs (72 atoms, 16 k-points): from 27 s (bands at 30 k-points) to 57 s (bands at 69 k-points) on 16 vCPUs (Intel Xeon), summing to 1.9 min.", "r²SCAN+SOC single point with band energies (72 atoms, 16 k-points, with a search for the band edges over many further k-points): 39 s on 16 vCPUs (Intel Xeon).", "Together these used 73 vCPU-minutes.", "Of these, the runs added for a study of the band edges with spin–orbit coupling (methods run: r²SCAN, r²SCAN+SOC) used 49 vCPU-minutes.", "A calculation may also rest on runs that weren't added for it."]}}